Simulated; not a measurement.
{"formula": "CuNbO3F", "space_group": "P-1", "property": "core-level binding energy in X-ray photoemission", "of": {"line": "F 1s"}, "method": {"name": "HSE06 without the valence electrons' spin–orbit coupling, with a core electron taken out of one atom in a supercell of 72 atoms, and the valence electrons relaxed (ΔSCF)", "program": "dft", "known_error": "In our tests without moments, this calculation in HSE06 missed 25 measured lines of B to Ti by 0.45 eV on average, mostly on the low side."}, "notes": ["The spins were started in the crystal's antiferromagnetic order.", "Counted from the valence band's top, an energy tells as much of that top as of the atom's charge, and a spectrum that is counted from the Fermi level would lie higher.", "The energies are the calculation's own, with no measured line to set their scale. In the supercell, the DFT code's search for a lower state of the electrons was off. Satellites, vibrations and surfaces are left out.", "The remaining notes are on the crystal's structure and ground state.", "r²SCAN can choose the wrong magnetic order, or give one to a crystal that really has none."], "caution": "The crystal's structure or ground state is in some doubt; see the notes after the results.", "values": {"binding_energy_from_the_valence_band_top_eV": 680.57, "counted_from": "the valence band's top"}, "structure": {"cell": {"a": 3.779, "b": 6.62, "c": 6.593, "alpha": 66.76, "beta": 86.75, "gamma": 81.34}, "sites": [["Cu", "2i", 0.2136, 0.3552, 0.1914], ["Nb", "2i", 0.2352, 0.1641, 0.7798], ["O", "2i", 0.1759, 0.3955, 0.8878], ["O", "2i", 0.2217, 0.3079, 0.4892], ["O", "2i", 0.2516, 0.9179, 0.1458], ["F", "2i", 0.3331, 0.85, 0.7588]], "relaxed_in": "r²SCAN", "starting_structure": "a measured one from the Crystallography Open Database"}, "ground_state": {"method": "r²SCAN", "program": "dft", "energy_above_hull_meV_per_atom": 27, "magnetic_order": "antiferromagnetic"}, "notes_on_the_results": {"notes": ["The same calculation in plain r²SCAN gives 682.56 eV. Part of that difference is the core's own, and alike in all of the element's crystals.", "The hole leaves the supercell charged. The DFT code adds 0.45 eV for its periodic images, with the electrons' permittivity of 4.0 to 5.2 that it gives in PBEsol+U.", "The remaining notes are on the crystal's structure and ground state.", "Without a U, the gap in r²SCAN of a compound with moments on an open d shell can be several times too narrow."]}, "run_times": {"this_property": ["HSE06 single point (24 atoms, 36 k-points, spin-polarised): 74 s on 16 vCPUs (AMD EPYC).", "PBEsol+U DFPT permittivity and Born charges with their ground state (24 atoms, 64 k-points, further k-points of its own for the field's response, spin-polarised): 87 s on 16 vCPUs (AMD EPYC).", "pydefect, image-charge correction: 3 s on 4 vCPUs (AMD EPYC).", "HSE06 ΔSCF core-level binding energy from a ground state and a core-hole run (72 atoms, 12 k-points, spin-polarised): 60 min on 32 vCPUs (Intel Xeon).", "r²SCAN single point (24 atoms, 36 k-points, spin-polarised): 11 s on 16 vCPUs (AMD EPYC).", "r²SCAN ΔSCF core-level binding energy from a ground state and a core-hole run (72 atoms, 12 k-points, spin-polarised): 8.0 min on 16 vCPUs (Intel Xeon).", "Together these used 35 vCPU-hours."]}}